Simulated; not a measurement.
{"formula": "CuAg2Au2Zn", "space_group": "Pmc2_1", "property": "electric field gradients and quadrupole couplings", "method": {"name": "r²SCAN", "program": "dft", "known_error": "These runs use's own PAW data, which differ from the ground state's."}, "notes": ["The gradients are for atoms at rest. Vzz is the tensor's principal value of largest size. A coupling is the size of eQVzz/h, for the isotope's tabulated quadrupole moment Q (Stone, IAEA, INDC(NDS)-0833, 2021). A site's number counts its element's sites in the structure's order.", "Spin–orbit coupling is left out, which can move the gradients at and beside Au. In our tests it moved some heavy elements' by next to nothing, and Bi's in Bi₂Se₃ by over half."], "caution": "Some of these results are doubtful; see the notes after them.", "values": {"sites": {"Cu": {"Vzz_1e21_V_per_m2": 2.24, "asymmetry": 0.81, "isotope": "63Cu", "quadrupole_coupling_size_MHz": 11.9, "highest_NQR_line_MHz": 6.59}, "Ag1": {"Vzz_1e21_V_per_m2": -3.8, "asymmetry": 0.26}, "Ag2": {"Vzz_1e21_V_per_m2": 2.64, "asymmetry": 0.14}, "Au1": {"Vzz_1e21_V_per_m2": -6.67, "asymmetry": 0.08, "Vzz_axis": "at 79° to its shortest bond (to Zn)", "isotope": "197Au", "quadrupole_coupling_size_MHz": 88.3, "highest_NQR_line_MHz": 44.2}, "Au2": {"Vzz_1e21_V_per_m2": -6.98, "asymmetry": 0.52, "Vzz_axis": "along a", "isotope": "197Au", "quadrupole_coupling_size_MHz": 92.3, "highest_NQR_line_MHz": 48.2}, "Zn": {"Vzz_1e21_V_per_m2": -1.57, "asymmetry": 0.15, "isotope": "67Zn", "quadrupole_coupling_size_MHz": 4.64, "highest_NQR_line_MHz": 1.38}}}, "structure": {"cell": {"a": 3.927, "b": 8.563, "c": 5.659}, "sites": [["Cu", "2a", 0, -0.0012, 0], ["Ag", "2a", 0, 0.323, 0.4843], ["Ag", "2b", 0.5, 0.4989, 0.7344], ["Au", "2a", 0, 0.3143, 0.9826], ["Au", "2b", 0.5, 0.1362, 0.2515], ["Zn", "2b", 0.5, 0.1665, 0.7464]], "relaxed_in": "r²SCAN", "starting_structure": "a calculated one from the Alexandria database"}, "ground_state": {"method": "r²SCAN", "program": "dft", "energy_above_hull_meV_per_atom": 20, "magnetic_order": "none"}, "notes_on_the_results": {"notes": ["At Au1, a coarser mesh of k-points changes the gradient by 7%.", "At Au2, a coarser mesh of k-points changes the gradient by 9%.", "By Löwdin's projections in the DFT code, Au1's d orbitals hold 9.79 electrons, and dxy + dx²−y² − (dxz + dyz)/2 − dz² is 0.00, with z along the axis of Vzz; Au2's d orbitals hold 9.77 electrons, and dxy + dx²−y² − (dxz + dyz)/2 − dz² is 0.00, with z along the axis of Vzz. These counts move charge from anions to cations, so they compare only between sites with like neighbours, and to about 0.03 electron. A positive imbalance makes Vzz more positive, but uneven p orbitals, which aren't counted, often outweigh it.", "The gradient at Au1 and Au2 is less sure than the known error says. Those of linear gold(I) were 11 to 38% too small, and those of square-planar gold(III) up to 1.9 mm/s off, most of all where the measured one is near zero.", "At Cu, Ag1, Ag2 and Zn, a coarser mesh of k-points may change the gradient by up to a quarter, or by 0.04 × 10²¹ V/m² where it is small.", "Where the asymmetry is near 1, Vzz's sign and axis say little."]}, "run_times": {"this_property": ["r²SCAN single point with electric field gradients (12 atoms, 960 k-points): 4.0 min on 4 vCPUs (Intel Xeon).", "r²SCAN single point with electric field gradients on a coarser k-mesh as a check (12 atoms, 432 k-points): 39 s on 4 vCPUs (Intel Xeon).", "r²SCAN single point (12 atoms, 432 k-points): 2.2 min on 4 vCPUs (Intel Xeon).", "Together these used 27 vCPU-minutes."]}}